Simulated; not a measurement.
{"formula": "Rb2PuSnSe4", "space_group": "P2/m", "property": "electric field gradients and quadrupole couplings", "method": {"name": "r²SCAN+rVV10", "program": "dft", "known_error": "In our tests on 74 crystals, none a known magnet or with a U, 83 quadrupole couplings lay typically 10% from the measured ones, but small ones can be far off, and in four salts with nearly degenerate d orbitals Fe's Mössbauer splittings were mostly 1.6 to 3 times too large."}, "notes": ["The gradients are for atoms at rest. Vzz is the tensor's principal value of largest size. A coupling is the size of eQVzz/h, for the isotope's tabulated quadrupole moment Q (Stone, IAEA, INDC(NDS)-0833, 2021). A site's number counts its element's sites in the structure's order.", "Spin–orbit coupling is left out, which can move the gradients at and beside Pu and Sn. In our tests it moved some heavy elements' by next to nothing, and Bi's in Bi₂Se₃ by over half.", "The gradients are those of the magnetic state, whose order, uneven filling of the orbitals or slight distortion can give a site a gradient or an asymmetry that the structure's symmetry forbids. Where it makes a site's atoms differ, the largest is given. An NQR line leaves out the hyperfine field of that order, which would split it.", "The remaining notes are on the crystal's structure and ground state.", "A partly filled 5f shell has several states in r²SCAN, and a calculation can end in one that is up to 0.1 eV per atom above the lowest, with another gap and another ranking of the magnetic orders.", "r²SCAN puts the filled 5f levels of plutonium too high and the empty ones too low, so the real gap may be much wider than r²SCAN's.", "The ground state's two gaps alone don't show whether spin–orbit coupling has inverted the bands.", "r²SCAN+rVV10 can choose the wrong magnetic order, or give one to a crystal that really has none."], "caution": "The crystal's structure or ground state is in some doubt; see the notes after the results.", "structure": {"cell": {"a": 7.482, "b": 4.283, "c": 8.154, "beta": 107.27}, "sites": [["Rb", "1a", 0, 0, 0], ["Rb", "1e", 0.5, 0.5, 0], ["Pu", "1f", 0, 0.5, 0.5], ["Sn", "1g", 0.5, 0, 0.5], ["Se", "2m", 0.2256, 0, 0.696], ["Se", "2n", 0.2558, 0.5, 0.3039]], "relaxed_in": "r²SCAN+rVV10", "starting_structure": "a calculated one from the Alexandria database"}, "values": {"sites": {"Rb1": {"Vzz_1e21_V_per_m2": -5.17, "asymmetry": 0.13, "Vzz_axis": "at 43° to its shortest bond (to Se)", "isotope": "87Rb", "quadrupole_coupling_size_MHz": 16.7, "highest_NQR_line_MHz": 8.37}, "Rb2": {"Vzz_1e21_V_per_m2": -4.36, "asymmetry": 0.23, "Vzz_axis": "at 45° to its shortest bond (to Se)", "isotope": "87Rb", "quadrupole_coupling_size_MHz": 14.1, "highest_NQR_line_MHz": 7.1}, "Pu": {"Vzz_1e21_V_per_m2": null}, "Sn": {"Vzz_1e21_V_per_m2": 1.46, "asymmetry": 0.05}, "Se1": {"Vzz_1e21_V_per_m2": 9.98, "asymmetry": 0.21}, "Se2": {"Vzz_1e21_V_per_m2": -12.0, "asymmetry": 0.36}}}, "ground_state": {"method": "r²SCAN+rVV10", "program": "dft", "energy_above_hull_meV_per_atom": 45, "magnetic_order": "antiferromagnetic"}, "notes_on_the_results": {"notes": ["In 10²¹ V/m², Vzz comes out as +20.7 (asymmetry 0.24) at Pu. That isn't given as a value, since the f shell may be partly filled, and this calculation can't be relied on for which of its orbitals are filled.", "The remaining notes are on the crystal's structure and ground state.", "The ground state's moments on plutonium are the spins alone, without the orbital moments that spin–orbit coupling brings. The real moments on plutonium, and their order, may be quite different, or they may vanish."]}, "run_times": {"this_property": ["r²SCAN+rVV10 single point with electric field gradients (16 atoms, 96 k-points, spin-polarised): 92 s on 16 vCPUs (Intel Xeon)."]}}